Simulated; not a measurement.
{"formula": "BP", "space_group": "F-43m", "property": "the gap's shift by zero-point motion and by warming, and its slope", "method": {"name": "the gap with temperature, starting from the crystal as relaxed in r²SCAN", "program": "VASP 6.6.1; our DFT code; the learned potential PET-OMAD; the learned potential PET-MAD", "settings": {"functional": "r2SCAN"}, "run_in": "r²SCAN", "by_quantity": ["band gap: r²SCAN's gap plus its shift to 300 K, by r²SCAN's harmonic phonons, and in part a learned potential's expansion of a structure that it relaxed and DFT didn't", "slope of the gap with temperature, zero-point shift of the gap: r²SCAN's harmonic phonons, and in part a learned potential's expansion of a structure that it relaxed and DFT didn't"], "in_general": "Second-order perturbation theory (Allen, Heine and Cardona, non-adiabatic) shifts the ground state's band edges by PBEsol's or r²SCAN's harmonic phonons, corrected for long polar waves. Thermal expansion comes from a learned potential, which relaxes the crystal itself, and its effect from the ground state's method. Anharmonicity, spin–orbit coupling and excitons are omitted. PBE's zero-point shifts mostly lie within 25% of measured ones (Miglio and others, 2020), and slopes are usually too gentle. A run that names no functional takes r²SCAN where the tool allows that for the crystal, and otherwise PBEsol. In our tests on 15 crystals, r²SCAN's zero-point shifts were 40% over measured ones at the median. PBEsol's shifts are ABINIT's or Quantum ESPRESSO 7.5's, with our own pseudopotentials. r²SCAN's are VASP's, from displaced supercells. Our scripts join the sums and work out α, the expansion, supercells' force constants and, outside ABINIT, the longest waves."}, "values": {"zero-point_shift_of_the_gap_with_r²SCAN's_phonons_in_meV": -97, "shift_of_the_gap_at_300_K_from_the_static_crystal's_with_r²SCAN's_phonons_in_meV": -114, "change_of_the_gap_with_temperature_near_300_K_with_r²SCAN's_phonons_in_meV/K": -0.125, "change_of_the_gap_with_temperature_near_300_K_at_a_fixed_lattice_with_r²SCAN's_phonons_in_meV/K": -0.137, "zero-point_shift_of_the_gap_at_a_fixed_lattice_with_r²SCAN's_phonons_in_meV": -109, "shift_of_the_gap_at_300_K_at_a_fixed_lattice_with_r²SCAN's_phonons_in_meV": -127, "band_gap_at_300_K_with_r²SCAN's_phonons_in_eV": 1.3, "Fröhlich_coupling_α_of_the_more_strongly_coupled_carrier_with_r²SCAN's_phonons": 0.0}, "structure": {"cell": {"a": 4.537}, "sites": [["B", "4a", 0, 0, 0], ["P", "4c", 0.25, 0.25, 0.25]], "relaxed_in": "r²SCAN", "starting_structure": "a measured one from the Crystallography Open Database"}, "notes_on_the_results": {"notes": ["The gap with temperature, by the non-adiabatic theory of Allen, Heine and Cardona in VASP, with r²SCAN's electrons and harmonic phonons in the ground state's own cell. Between the ground state's band edges this calculation has a gap of 1.44 eV.", "At a fixed lattice, zero-point motion moves the valence edge (at Γ) by +61 meV and the conduction edge (at a point near k = (0.83, 0, 0)) by −48, and so the gap by −109. At 300 K these are +71, −57 and −127 meV.", "For comparison, the long-range field of polar phonons alone would bind a hole by 1 meV (α = 0.008, with ⟨√m⟩² = 0.41 electron masses), and an electron by 1 meV (α = 0.0076, with ⟨√m⟩² = 0.36 electron masses). That is Fröhlich's αħω, with ε∞ = 8.7, ε₀ = 8.8 and a mean polar phonon of 102 meV. The Born charges and ε∞ are by perturbation theory in our DFT code, with r²SCAN.", "The phonons' mean energy is 68 meV. The atoms' root mean square displacements along one axis at 0 and 300 K are, in pm: B 5.1 and 6.0; P 3.9 and 5.2.", "The thermal expansion is by the quasi-harmonic approximation to first order, in the learned potential PET-OMAD, on a structure that the potential relaxed and DFT didn't. Put on the ground state's own cell, it changes the volume by +0.86% at 0 K and +0.96% at 300 K. In r²SCAN that moves the gap by +12 and +14 meV, with a slope of +0.012 meV/K near 300 K. A second learned potential, PET-MAD, gives its own expansion, likewise of a structure that it relaxed, by which the gap in r²SCAN moves by +12 and +13 meV, with a slope of +0.012 meV/K. Such potentials' expansions are typically 10 to 20% off measurement.", "In all, the gap lies −97 meV from the static crystal's at 0 K, and −114 meV at 300 K. Near 300 K it changes by −0.125 meV/K: −0.137 by vibrations and +0.012 by expansion. With r²SCAN's static gap of 1.41 eV, that leaves 1.30 eV at 300 K.", "The phonons were calculated in one supercell, of 54 atoms and with one wave vector for its electrons, and interpolated to a mesh of 38×38×38, with a correction for longer polar waves. Halving that mesh moves the shifts at 0 and 300 K by 0 and 0 meV, and the slope by 0.00 meV/K."], "on_the_method": {"caveats": ["A second learned potential, PET-MAD, gives its own expansion, likewise of a structure that it relaxed, by which the gap in r²SCAN moves by +12 and +13 meV, with a slope of +0.012 meV/K. Such potentials' expansions are typically 10 to 20% off measurement."]}}, "run_times": {"this_calculation": ["Our DFT code, r²SCAN single point, 8 runs (2 atoms): from 1 s (7×7×7 k-mesh) to 1 s (12×12×12 k-mesh) on 4 vCPUs (Intel Xeon), summing to 8 s.", "Our DFT code, r²SCAN DFPT permittivity and Born charges with their ground state (2 atoms, 7×7×7 k-mesh, 8×8×8 k-mesh for the field's response in a reduced basis): 7 s on 4 vCPUs (Intel Xeon).", "The learned potential PET-OMAD, relaxation, and quasi-harmonic phonons in supercells (2-atom unit cell): 21 s on 4 vCPUs (AMD EPYC).", "Our DFT code, r²SCAN single point with band energies, 8 runs (2 atoms, 7×7×7 k-mesh): from 1 s (bands at 48 k-points) to 1 s (bands at 7 k-points) on 4 vCPUs (Intel Xeon), summing to 8 s.", "The learned potential PET-MAD, relaxation, and quasi-harmonic phonons in supercells (2-atom unit cell): 30 s on 4 vCPUs (AMD EPYC)."]}}